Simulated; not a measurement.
{"material": "amorphous SiO₂/largely crystalline HfO₂ with an oxide layer of 75% Sr and 25% Ge", "family": "dipole layers between amorphous silica and largely crystalline hafnia", "design": {"dopant": "Ge", "codopant": "Sr", "share": 75}, "added_cations_1e14_per_cm2": {"Ge": 1.81, "Sr": 5.44}, "method": "Learned potentials made this structure. NEP89 quenched the two films, and PET-MAD relaxed them, and then, with every mass set to 25 u, melted the middle of the stack at 5000 K, held it at 3200 K for 4.5 ps, cooled it to 1400 K in 9 ps and then to 100 K, and relaxed it. r²SCAN at 500 eV (PAW, Γ point, dipole correction) then relaxed it for up to 12 steps, towards 0.12 eV/Å. Atoms tagged 0 stayed where the potentials put them, and those tagged 2 moved as one body. The undoped stacks' and crystalline oxides' values were calculated beforehand in the DFT code, with the same PAW files. A threshold shift is the vacuum step of a blank, which is the same stack with a layer of HfO₂, less this stack's.", "check_against_measurements": "This method missed its check: for six elements, differences between mean shifts were 0.32 V off, where 0.25 was allowed and predicting no change gives 0.44. That supports a large change's direction, and not its size. The other quantities are unchecked. No measured shift was compared for Ge. Measured with Sr alone, in other stacks: the most negative of five caps of unknown dose (Kirsch et al., Applied Physics Letters, 2008), whose shifts were 0.25 to 0.6 V in size (Sivasubramani et al., VLSI Symposium 2007).", "limits": "There is no silicon channel, gate metal or fixed charge, and the layer was put at the interface by hand. The potentials have no explicit long-range electrostatics. PET-MAD's energies favour large dipoles more than r²SCAN's do, so it probably exaggerates differences between layers. The slab's free faces can set its gap. The melt's height is fixed by an assumed volume for each oxide, which the added thickness mostly repeats.", "note": "This is one small glass. Its step scatters from glass to glass by 0.6 to 1.2 V, depending on the layer, so only the mean of many is a prediction. A state's shares are as the DFT code divides it among the atoms, and another division would give other shares.", "zero_of_the_shifts": "The blank only adds HfO₂ to HfO₂, which should shift nothing, yet its vacuum step lies 0.26 ± 0.05 V from that of the stack with no layer, for an unknown cause. So the zero of these shifts is unsure by about that much, and those from the blank were mostly more negative than the measured ones.", "threshold_shift_of_all_cells_V": {"mean": -0.923, "standard_error": 0.083, "cells": 128, "mean_from_the_stack_with_no_layer": -0.659}, "r2SCAN": {"vacuum_step_hafnia_less_silica_eV": -0.346, "slab_gap_eV": 3.86, "highest_filled_state_shares": {"O": 0.95, "Si": 0.0, "Hf": 0.05, "Ge": 0.0, "Sr": 0.0}, "lowest_empty_state_shares": {"O": 0.64, "Si": 0.11, "Hf": 0.06, "Ge": 0.08, "Sr": 0.11}, "threshold_shift_V": -1.281, "largest_force_left_eV_per_angstrom": 0.647, "dopants": {"Ge": {"effective_coordination_number": 3.97, "oxygen_bond_angstrom": 1.753, "share_of_its_oxygens_on_Si": 0.38, "share_of_its_oxygens_on_Hf": 0.5}, "Sr": {"effective_coordination_number": 5.73, "oxygen_bond_angstrom": 2.53, "share_of_its_oxygens_on_Si": 0.48, "share_of_its_oxygens_on_Hf": 0.55}}, "Si_O_Si_bridges": 44, "oxygens_on_one_Si": 9, "O_O_bonds": 0}, "structure_from_the_learned_potentials": {"cell_angstrom": [10.5, 10.5, 29.0], "elements": "O O O Si O Si Si Si O O O O O O Si O Si Si O O O O O O Si O Si O O Si Si Si O Si O O O Si Si O O O O O O O O Si O O O Si O Si O O O O O O Si O Si O Si O Si O Si O Si O O O O O O O Hf O O O O O O Hf Hf Hf O Hf O Hf O O Hf O O O O O O O O O O Hf O O Hf O O O O Hf O Hf Hf O O O O Hf O Hf O O Hf O O O Hf Hf O O Hf Hf Hf Hf O Hf Hf O O Hf O O Ge Sr O O O Ge O Sr Sr O O Sr O Sr O Sr", "tags": "101000111111111001111000110001010101111100111011101011100000001001110000112112112122122211111222121211211222112211112222212112211111212222212221111111111111111111", "positions_angstrom": [[3.436, 6.867, 10.194], [4.009, 0.845, 5.794], [8.386, 2.098, 12.877], [4.506, 9.771, 5.909], [3.148, 3.468, 6.261], [2.521, 4.906, 6.858], [1.853, 6.807, 10.642], [8.564, 3.049, 9.129], [2.577, 9.766, 12.872], [4.968, 8.47, 11.88], [2.254, 2.244, 10.067], [6.748, 3.847, 11.752], [1.07, 5.536, 10.186], [6.234, 8.886, 14.228], [2.826, 9.308, 14.338], [4.399, 2.02, 8.154], [7.486, 9.611, 6.1], [3.743, 1.825, 9.72], [4.765, 2.689, 10.649], [0.515, 1.869, 13.029], [5.442, 0.349, 12.609], [7.993, 0.663, 5.959], [10.472, 0.589, 6.344], [8.596, 8.468, 5.686], [5.023, 10.005, 11.219], [5.41, 5.137, 9.868], [9.773, 7.464, 6.242], [3.448, 8.718, 5.198], [9.188, 4.302, 8.371], [9.643, 1.201, 13.498], [3.411, 1.947, 6.857], [6.303, 8.171, 12.751], [0.634, 7.739, 5.353], [8.305, 3.462, 12.056], [2.069, 1.305, 7.515], [9.234, 1.112, 15.057], [9.33, 7.472, 12.669], [5.554, 10.424, 14.219], [8.424, 6.285, 13.311], [6.961, 3.127, 9.236], [2.666, 6.396, 6.15], [0.243, 10.16, 8.739], [9.377, 8.762, 10.348], [1.694, 7.063, 12.253], [8.905, 4.838, 12.709], [9.349, 5.873, 6.169], [5.951, 9.832, 9.866], [9.009, 8.883, 11.923], [9.936, 3.85, 16.36], [8.902, 1.745, 8.237], [3.796, 0.301, 10.463], [9.834, 4.478, 6.883], [1.315, 8.204, 9.934], [5.942, 3.714, 10.329], [9.136, 3.139, 10.665], [1.863, 9.152, 7.038], [10.144, 7.732, 7.819], [6.03, 9.548, 5.328], [9.42, 3.087, 6.078], [0.948, 4.583, 7.032], [9.185, 1.55, 6.637], [3.348, 5.159, 8.215], [4.431, 6.193, 9.143], [7.209, 9.273, 7.663], [2.166, 7.961, 5.924], [6.307, 0.9, 15.234], [10.463, 8.596, 9.156], [3.095, 4.877, 13.284], [1.078, 0.036, 7.399], [4.611, 9.432, 7.507], [5.838, 8.989, 8.461], [5.655, 7.423, 8.85], [0.578, 2.289, 18.256], [8.098, 7.843, 19.354], [1.669, 4.202, 23.75], [4.212, 4.329, 16.155], [5.765, 7.64, 20.216], [4.108, 0.692, 23.8], [9.622, 0.704, 18.62], [8.369, 4.181, 19.898], [1.704, 2.455, 21.793], [6.102, 2.61, 17.774], [1.668, 0.702, 23.746], [6.92, 7.696, 23.751], [0.534, 0.615, 20.215], [5.545, 4.196, 22.277], [0.297, 4.198, 22.274], [8.214, 5.945, 23.374], [0.776, 4.215, 20.103], [7.057, 2.454, 19.664], [8.092, 10.161, 17.83], [1.694, 6.094, 19.642], [7.254, 3.668, 15.119], [4.11, 4.194, 23.801], [5.545, 0.694, 22.278], [9.358, 0.697, 23.802], [3.26, 2.921, 18.356], [1.706, 9.446, 21.792], [1.65, 9.729, 15.408], [9.361, 4.196, 23.8], [3.081, 7.802, 20.141], [0.56, 9.864, 18.042], [9.677, 2.449, 21.984], [4.115, 10.174, 14.957], [10.253, 7.853, 16.422], [8.212, 9.444, 23.376], [9.682, 9.45, 21.987], [4.429, 2.444, 21.987], [7.033, 9.551, 19.602], [8.655, 5.702, 17.835], [6.955, 5.947, 21.791], [9.68, 5.947, 21.981], [0.514, 7.679, 20.109], [4.791, 4.24, 18.001], [5.927, 6.106, 18.061], [9.83, 4.047, 18.476], [8.211, 2.446, 23.377], [4.43, 9.443, 21.984], [6.956, 9.441, 21.793], [6.92, 4.198, 23.747], [1.67, 7.695, 23.744], [7.741, 2.166, 16.049], [1.706, 5.943, 21.788], [9.985, 5.831, 16.163], [2.969, 0.44, 19.407], [4.43, 5.944, 21.984], [0.294, 0.7, 22.277], [5.799, 0.776, 20.033], [3.464, 5.65, 18.79], [5.771, 4.113, 20.039], [1.791, 9.332, 19.706], [1.976, 2.167, 19.681], [9.362, 7.695, 23.797], [8.549, 2.375, 18.045], [0.297, 7.696, 22.272], [5.548, 7.694, 22.277], [2.961, 5.944, 23.373], [2.96, 2.446, 23.375], [4.11, 7.694, 23.801], [7.345, 6.019, 19.564], [2.962, 9.443, 23.375], [6.954, 2.445, 21.794], [6.917, 0.695, 23.747], [4.455, 7.502, 18.712], [6.803, 6.618, 12.93], [3.123, 7.679, 14.55], [2.278, 6.336, 13.737], [7.643, 8.084, 16.723], [8.336, 0.724, 20.119], [0.807, 5.496, 17.868], [7.42, 9.01, 11.954], [1.137, 8.792, 16.78], [5.605, 9.064, 18.055], [4.572, 0.697, 17.59], [5.369, 4.564, 14.106], [2.525, 8.291, 17.772], [1.041, 5.738, 14.846], [1.353, 0.218, 11.239], [9.65, 10.197, 12.645], [1.9, 3.579, 16.178], [8.458, 6.37, 14.901], [1.364, 3.788, 11.669]]}, "structure_after_r2SCAN": {"cell_angstrom": [10.5, 10.5, 29.0], "elements": "O O O Si O Si Si Si O O O O O O Si O Si Si O O O O O O Si O Si O O Si Si Si O Si O O O Si Si O O O O O O O O Si O O O Si O Si O O O O O O Si O Si O Si O Si O Si O Si O O O O O O O Hf O O O O O O Hf Hf Hf O Hf O Hf O O Hf O O O O O O O O O O Hf O O Hf O O O O Hf O Hf Hf O O O O Hf O Hf O O Hf O O O Hf Hf O O Hf Hf Hf Hf O Hf Hf O O Hf O O Ge Sr O O O Ge O Sr Sr O O Sr O Sr O Sr", "tags": "101000111111111001111000110001010101111100111011101011100000001001110000112112112122122211111222121211211222112211112222212112211111212222212221111111111111111111", "positions_angstrom": [[3.466, 6.852, 10.167], [4.009, 0.845, 5.794], [8.642, 1.824, 12.752], [4.506, 9.771, 5.909], [3.148, 3.468, 6.261], [2.521, 4.906, 6.858], [1.877, 6.855, 10.521], [8.539, 3.04, 9.109], [3.22, 9.5, 12.302], [5.175, 8.203, 11.712], [2.243, 2.27, 10.005], [6.803, 3.692, 11.671], [1.016, 5.644, 10.05], [6.379, 8.672, 14.06], [3.171, 9.009, 13.831], [4.399, 2.02, 8.154], [7.486, 9.611, 6.1], [3.743, 1.826, 9.695], [4.764, 2.67, 10.634], [0.787, 1.73, 13.084], [5.571, 0.189, 12.452], [7.993, 0.663, 5.959], [10.472, 0.589, 6.344], [8.596, 8.468, 5.686], [4.77, 9.814, 11.247], [5.433, 5.11, 9.866], [9.773, 7.464, 6.242], [3.448, 8.718, 5.198], [9.188, 4.302, 8.371], [9.906, 0.989, 13.44], [3.411, 1.947, 6.857], [6.518, 8.049, 12.527], [0.634, 7.739, 5.353], [8.318, 3.27, 12.106], [2.069, 1.305, 7.515], [9.434, 0.877, 14.971], [9.491, 7.312, 12.54], [5.754, 10.242, 14.006], [8.553, 6.102, 13.064], [6.935, 3.127, 9.119], [2.666, 6.396, 6.15], [0.243, 10.16, 8.739], [9.467, 8.64, 10.295], [1.678, 7.174, 12.12], [9.088, 4.662, 12.516], [9.349, 5.873, 6.169], [5.822, 9.752, 9.886], [9.202, 8.76, 11.874], [9.823, 3.574, 15.776], [8.902, 1.745, 8.237], [3.749, 0.3, 10.328], [9.834, 4.478, 6.883], [1.447, 8.277, 9.806], [5.954, 3.659, 10.268], [9.092, 3.003, 10.629], [1.863, 9.152, 7.038], [10.144, 7.732, 7.819], [6.03, 9.548, 5.328], [9.42, 3.087, 6.078], [0.948, 4.583, 7.032], [9.185, 1.55, 6.637], [3.348, 5.159, 8.215], [4.477, 6.186, 9.134], [7.209, 9.273, 7.663], [2.166, 7.961, 5.924], [6.514, 0.739, 14.967], [10.531, 8.585, 9.113], [3.182, 4.826, 12.609], [1.078, 0.036, 7.399], [4.611, 9.432, 7.507], [5.838, 8.989, 8.461], [5.655, 7.423, 8.85], [0.712, 2.041, 17.61], [8.177, 7.518, 18.865], [1.753, 3.902, 23.136], [4.132, 3.963, 15.561], [5.817, 7.276, 19.605], [4.192, 0.393, 23.186], [9.726, 0.43, 17.968], [8.47, 3.892, 19.399], [1.788, 2.155, 21.18], [6.302, 2.51, 17.108], [1.752, 0.402, 23.133], [7.005, 7.396, 23.137], [0.607, 0.312, 19.574], [5.63, 3.896, 21.663], [0.382, 3.898, 21.661], [8.298, 5.645, 22.761], [0.877, 3.904, 19.52], [7.165, 2.196, 19.092], [8.26, 9.77, 17.307], [1.808, 5.813, 19.068], [7.345, 3.539, 14.285], [4.195, 3.895, 23.187], [5.629, 0.394, 21.664], [9.443, 0.398, 23.189], [3.433, 2.613, 17.878], [1.79, 9.146, 21.179], [1.751, 9.375, 14.562], [9.446, 3.897, 23.186], [3.152, 7.526, 19.484], [0.753, 9.692, 17.323], [9.761, 2.15, 21.371], [4.257, 9.958, 14.651], [10.44, 7.599, 15.801], [8.296, 9.145, 22.762], [9.766, 9.15, 21.373], [4.513, 2.145, 21.373], [7.183, 9.281, 19.03], [8.782, 5.426, 17.374], [7.04, 5.647, 21.178], [9.764, 5.647, 21.368], [0.609, 7.392, 19.457], [4.826, 3.997, 17.379], [6.014, 5.842, 17.387], [9.914, 3.762, 17.982], [8.295, 2.147, 22.764], [4.515, 9.144, 21.371], [7.041, 9.141, 21.18], [7.004, 3.899, 23.134], [1.754, 7.396, 23.13], [7.886, 2.232, 15.531], [1.791, 5.644, 21.174], [10.139, 5.58, 15.728], [3.062, 0.144, 18.837], [4.515, 5.644, 21.371], [0.379, 0.4, 21.663], [5.908, 0.522, 19.393], [3.539, 5.411, 18.141], [5.863, 3.863, 19.423], [1.88, 9.061, 19.067], [2.06, 1.867, 19.087], [9.446, 7.395, 23.183], [8.661, 2.119, 17.552], [0.382, 7.396, 21.658], [5.633, 7.394, 21.664], [3.046, 5.644, 22.759], [3.045, 2.146, 22.762], [4.195, 7.394, 23.187], [7.384, 5.706, 19.0], [3.046, 9.143, 22.761], [7.038, 2.145, 21.181], [7.002, 0.395, 23.134], [4.558, 7.247, 18.074], [7.002, 6.484, 12.588], [3.443, 7.398, 14.136], [2.386, 6.156, 13.364], [7.696, 7.761, 16.241], [8.45, 0.448, 19.515], [0.901, 5.17, 17.312], [7.64, 9.032, 11.931], [1.304, 8.587, 16.089], [5.741, 8.808, 17.504], [4.756, 0.484, 17.136], [5.356, 4.619, 13.67], [2.7, 8.111, 17.072], [1.176, 5.371, 14.374], [1.478, 0.205, 11.129], [9.976, 10.014, 12.582], [1.827, 3.018, 15.468], [8.49, 6.139, 14.644], [1.176, 3.805, 11.429]]}, "run_times": ["melt and quench of 2 cells with the learned potential PET-MAD, 64 runs (162 atoms): 2,434 to 6,188 s each on 4 vCPUs (AMD EPYC, Intel Xeon).", "r²SCAN relaxation, 128 runs (162 atoms): 106 to 1,242 s each on 16 vCPUs (AMD EPYC, Intel Xeon).", "HSE06 single point, 4 runs (162 atoms): 413 to 866 s each on 16 vCPUs (AMD EPYC, Intel Xeon)."]}